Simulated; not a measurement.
{"step": "Ti(C6H6)2* → Ti(C6H6)* + C6H6*", "covered_by": "CH3*, 14 in the cell, or 7.7 a nm²", "abbreviations": {"C6H6": "benzene, C6H6"}, "face": "C54-TiSi₂(111)", "about": "Part of a network of reactions for the thermal atomic layer deposition of TiSi2 on itself. The slab was cut from the crystal at rev-vdW-DF2's lattice (a = 4.805, b = 8.267, c = 8.541 Å), and is 6.9 Å thick, with its lowest 42% of atoms held and Si outermost. In rev-vdW-DF2 it had the lowest surface energy of 26 endings of 9 low-index faces that aren't polar, each in its smallest cell, at chemical potentials midway between those of the film's equilibria with its two neighbouring solids. In rev-vdW-DF2's tests of this slab with Cl, CO and an adatom, a finer k-mesh than the energies' moved an energy of adsorption by up to 0.01 eV (1.1%), a wider cell (where the site was the same) by 0.006 eV (0.5%), and more held layers by 0.04 eV (3.5%), where the percentages are of those energies' mean size. The film is taken to be this form of the crystal, though it may grow in another, or be amorphous.", "method": "Plane-wave PAW DFT in our DFT code. rev-vdW-DF2 made the structures and vibrations, from starts that learned potentials proposed, and r²SCAN+rVV10, optB88-vdW and RPBE are single points on those structures. optB88-vdW is close kin to rev-vdW-DF2, so their agreement shows little. RPBE has no dispersion, so it binds large fragments too weakly, to the slab and to each other. A star marks what is adsorbed. Energies are electronic, with no zero-point energy unless they say so. PET-MAD ran with D3 dispersion. The slab is Ti32Si64, with its lowest 40 atoms held, in a cell of 1.82 nm² by 27.5 Å, with a dipole correction. Its k-mesh is 2×2 shifted for structures and 2×2 shifted for energies, which are extrapolated from a Gaussian smearing of 0.2 eV. Each energy had a search for lower electronic states. rev-vdW-DF2's also tested for a magnet, and the other methods have spin only where it found one. In a bond or a structure the slab's atoms are marked (s) and the layer's (l), and z is from the slab's highest atom under the layer alone. Atoms count as bonded within 1.22 times the sum of their covalent radii plus 0.1 Å, and hollows of different stacking aren't told apart. Wavenumbers are with the slab held still, so by the reduced mass the stretch of a bond to one of its atoms is too low, by up to about half where that atom is much the lighter. The layer is held still too, so the stretch of a heavy atom's bond to one of its light atoms can be several times too low. The layer's copies are spectators, and whatever the equation names is added to them. Every structure has that same count, which stay whole on the slab but are arranged anew, and its energy is taken against the layer alone, as its own search arranged it, which needn't be the lowest way. What is added can squeeze the spectators into the rest of a small cell, which can cost more than on a wide face at this coverage. Only a metal atom that is added, bare or in a complex, may bond to spectators, and not if one of its ligands is their like. Any other bond to one counts as another species, and so as another step. Whether such a layer would form, or last at a process's temperature, isn't tested here. Each reactant and product is at its lowest found, in a cell of its own with the whole layer. But Ti(C6H6)2* was sought by landing the free molecule, so a lower form may lie behind a barrier. A path may pass through such a form, and the values still count from the given one.", "the_layer_alone_in_rev-vdW-DF2": {"copies_by_their_bonds": {"C to 1 Si": 12, "C to 1 Si; H to 1 Ti": 2}, "it_rebuilds_the_face": "It moves atoms of the slab by up to about 0.9 Å."}, "search": "The learned potential PET-MAD began 32 scans, tried tops in 80 further arrangements of the spectators, and refined the lowest. DFT tried 3 of its lowest paths, and a lower one may exist. Moves between sites, of the spectators too, are taken to be faster than the step.", "known_errors": ["Against 15 barriers of small molecules on Ru, Rh, Ir and NiAl, derived from measurements (three are those of functionals that match molecular beams, one of them RPBE), the mean absolute error was 0.41 eV (46% of the mean size) in rev-vdW-DF2, 0.50 (55%) in r²SCAN+rVV10, 0.35 (39%) in optB88-vdW and 0.16 (18%) in RPBE. On average rev-vdW-DF2 put the 7 from the gas 0.56 eV (77%) too low, the 5 splittings on the surface 0.29 eV (31%) too low and the 3 recombinations 0.28 eV (22%) too high. In rev-vdW-DF2, 29 differences between them of over 0.2 eV (0.87 on average) were 58% off, and 86% had the right sign. So rev-vdW-DF2 missed our pass mark (0.2 eV and 25%, with differences under 50% off and 85% right in sign). RPBE met it. Trends between faces are barely tested. No measured case had a halogen, a precursor or a large ligand, or was on Mo or a silicide.", "In all 26 whole reactions that were checked against tabulated enthalpies (of metal halides, carbonyls and RuO₄), all four methods put the way from the gaseous precursor to the film too far uphill, by a mean 1.6 to 1.9 eV a molecule (47% to 57% of the mean size). Their spread doesn't show this error, and how it's shared among the steps is unknown.", "That check is of clean faces. Among spectators only two values were checked, water's binding among O on Ru and CO's barrier to burning among O on Rh (with 0.44 of a layer, against the measured 0.5), and the mean absolute error was 0.18 eV (20% of the mean size) in rev-vdW-DF2, 0.33 (37%) in r²SCAN+rVV10, 0.18 (21%) in optB88-vdW and 0.27 (30%) in RPBE. These are too few for a pass.", "A lower arrangement may exist. A fragment that is no step's reactant has seldom had such a start.", "Of 161 random states and tops on covered faces, a search twice as long from another seed found one lower by over 0.1 eV for 29 (18%), by 1.12 eV at most, and only a higher one for 25. It found one for 1 of the 2 that had none.", "In 14 random cases with no spin in the narrower cells, VASP's r²SCAN+rVV10 gave the saddles' heights over their two ends within 0.008 eV of this program's on average (1.0% of their mean size), and 0.04 eV at worst."], "outcome": "The top is a saddle that was converged on DFT's forces, with a negative curvature along its mode. DFT relaxations from its two sides gave the structures before and after it. Those could stop at 0.05 eV/Å, so either may be a shelf and no true minimum.", "top_above_the_reactants_eV": {"covered": {"rev-vdW-DF2": 1.95, "r²SCAN+rVV10": 1.67, "optB88-vdW": 1.78, "RPBE": 1.96, "range": "0.29 eV, 16% of their mean size (0.28 eV without RPBE)"}, "clean": {"rev-vdW-DF2": 0.8, "r²SCAN+rVV10": 0.65, "optB88-vdW": 0.72, "RPBE": 0.62}}, "top_above_the_free_molecule_eV": {"covered": {"rev-vdW-DF2": 1.42, "r²SCAN+rVV10": 1.07, "optB88-vdW": 1.04, "RPBE": 2.51, "range": "1.47 eV, 97% of their mean size (0.38 eV without RPBE)", "signs": "agree"}, "clean": {"rev-vdW-DF2": -0.26, "r²SCAN+rVV10": -0.51, "optB88-vdW": -0.44, "RPBE": 0.86}}, "rise_of_the_top_from_the_clean_face_eV": {"rev-vdW-DF2": 1.68, "r²SCAN+rVV10": 1.57, "optB88-vdW": 1.49, "RPBE": 1.65, "range": "0.19 eV, 12% of their mean size (0.19 eV without RPBE)", "signs": "agree"}, "rates": {"about": "By transition-state theory, at kT/h over the highest in free energy of the top and the two sides, with no tunnelling, diffusion or count of equivalent paths. Where two fragments meet, a constant is per site, and is to be multiplied by both coverages. The adsorbate's atoms vibrate harmonically on a rigid slab, with imaginary modes and those under 50 cm⁻¹ raised to that, which understates the entropy of what is loosely bound. They leave out the layer's own vibrations and the entropy of its arrangements. The products apart have no energy here, so no rise to them is counted.", "°C": [200, 300, 400], "forward": {"rev-vdW-DF2_zero_point_change_to_the_top_eV": 0.03, "rev-vdW-DF2_prefactor_over_the_top_at_300_°C_per_s": "4.5e+12", "log10_rate_constant_per_s": {"rev-vdW-DF2": [-8.5, -4.8, -2.2], "r²SCAN+rVV10": [-5.5, -2.3, -0.1], "optB88-vdW": [-6.7, -3.3, -0.9], "RPBE": [-8.6, -4.9, -2.3], "range": [3.1, 2.6, 2.2], "range_without_RPBE": [3.0, 2.5, 2.1]}}, "from_the_gas": {"about": "Of an ideal gas that is trapped at every collision, and then either leaves or takes this step, on 15 sites a nm². It assumes a free way to where the path begins, which may be a ready hole in the layer, so the real chance may be orders of magnitude lower.", "collisions_per_site_and_s_at_10_Pa": [5700.0, 5100.0, 4700.0], "log10_chance_per_collision_if_the_way_in_is_free": {"rev-vdW-DF2": [-20.2, -17.3, -15.2], "r²SCAN+rVV10": [-16.5, -14.2, -12.6], "optB88-vdW": [-16.2, -14.0, -12.4], "RPBE": [-31.8, -26.9, -23.4], "range": [15.6, 12.9, 11.0], "range_without_RPBE": [4.0, 3.3, 2.8]}}}, "in_rev-vdW-DF2": {"apart": {"Ti(C6H6)2*": "it lies clear of the slab"}, "along_the_path": {"before": {"eV_against_the_top_on_the_structures_mesh": -0.15, "parting_Ti1–C8_Å": 2.48, "bonded": "no bond to the slab; Ti to a spectator's C; Ti to a spectator's H (×2)"}, "top": {"eV_against_the_top_on_the_structures_mesh": 0.0, "parting_Ti1–C8_Å": 3.06, "bonded": "no bond to the slab; Ti to a spectator's C (×2); Ti to a spectator's H"}, "after": {"eV_against_the_top_on_the_structures_mesh": -0.14, "parting_Ti1–C8_Å": 4.46, "bonded": "no bond to the slab; Ti to a spectator's C (×3); Ti to a spectator's H"}}, "at_the_top": {"bonds_to_the_slab_Å": "none, and the nearest contact is 3.34 Å", "own_bonds_Å": {"C2–C4": 1.4, "C4–C6": 1.39, "C6–C8": 1.4, "C8–C10": 1.4, "C2–C12": 1.39, "C10–C12": 1.4, "Ti1–C14": 2.27, "Ti1–C16": 2.3, "C14–C16": 1.43, "Ti1–C18": 2.31, "C16–C18": 1.41, "Ti1–C20": 2.29, "C18–C20": 1.42, "Ti1–C22": 2.31, "C20–C22": 1.42, "Ti1–C24": 2.3, "C14–C24": 1.42, "C22–C24": 1.41}, "bader_charge_e": 0.66, "bader_charges_e": {"Ti1": 1.29, "C2": -0.02, "C4": -0.02, "C6": -0.02, "C8": -0.09, "C10": -0.05, "C12": -0.02, "C14": -0.15, "C16": -0.14, "C18": -0.13, "C20": -0.15, "C22": -0.14, "C24": -0.13}, "work_function_eV": {"the_layer_alone": 3.83, "with_it": 3.27}, "moment_of_the_cell_μB": 2.44, "wavenumbers_cm-1": "23i 48 53 59 65 74 77 101 110 120 122 157 293 305 329 341 386 404 406 588 594 595 600 602 681 697 722 784 803 824 834 852 867 901 946 950 959 978 979 988 994 996 1003 1032 1039 1074 1113 1125 1146 1161 1167 1309 1338 1340 1353 1378 1412 1420 1439 1462 1466 1572 1576 3032 3072 3082 3082 3090 3093 3098 3103 3104 3105 3110 3117", "to_the_nearest_spectators_Å": ["Ti1–C(l) 2.51", "Ti1–C(l) 2.55", "Ti1–H(l) 2.14", "H7–H(l) 2.25", "H11–H(l) 2.29", "H23–H(l) 2.38"], "structure_Å": "Ti1 0.00 0.00 3.36; C2 -3.62 2.27 5.35; H3 -3.90 2.88 6.22; C4 -4.14 0.98 5.22; H5 -4.81 0.58 5.99; C6 -3.81 0.21 4.11; H7 -4.23 -0.80 4.00; C8 -2.97 0.73 3.12; H9 -2.82 0.18 2.18; C10 -2.44 2.01 3.26; H11 -1.83 2.45 2.47; C12 -2.77 2.79 4.38; H13 -2.38 3.80 4.47; C14 1.15 -1.21 4.90; H15 1.47 -2.24 4.80; C16 -0.11 -0.89 5.48; H17 -0.77 -1.69 5.82; C18 -0.53 0.45 5.56; H19 -1.52 0.69 5.96; C20 0.30 1.50 5.06; H21 -0.04 2.53 5.11; C22 1.59 1.19 4.54; H23 2.23 1.99 4.16; C24 2.01 -0.16 4.47; H25 2.99 -0.39 4.04; C(l) -0.68 -1.80 1.74; C(l) 0.37 0.72 0.94; H(l) 1.21 0.44 1.64; H(l) -5.26 -1.51 2.13; H(l) -1.46 4.68 2.10; H(l) 3.19 1.57 2.03"}}, "notes": ["Ti(C6H6)2* is bound differently on the clean face (Ti to 1 Si), so the two faces' values are of unlike states.", "On the clean face, the saddle's mode hardly changes the reacting Ti–C distance, so it's mainly another motion, such as a turn, a slide or an approach to the slab.", "The two faces' tops are bound in unlike ways, so their difference includes a change of path.", "In RPBE the reactant lies above the free molecule at this structure, so barriers and rates from that state mean little there."], "notes_on_the_results": {"doubts": ["Ti(C6H6)2*, with the layer, moves an atom of the slab by about 0.89 Å, so it doesn't simply lie on the face as that was cut.", "The top, with the layer, moves an atom of the slab by about 1.0 Å, so it doesn't simply lie on the face as that was cut."]}, "run_times": ["a search for a fragment's layers with the learned potential PET-MAD (224 atoms): 9,991 s on 16 vCPUs (Intel Xeon).", "anneals by molecular dynamics, and relaxations with a learned potential, and not DFT (152 atoms): 114 s on one shared H100.", "relaxations with a learned potential, and not DFT (152 atoms): 2 s on one shared H100.", "rev-vdW-DF2 relaxation of a slab in our DFT code, 4 runs (152 atoms): 168 to 230 s each on 16 vCPUs (AMD EPYC, Intel Xeon).", "rev-vdW-DF2 single point on a slab in our DFT code, with a search for lower electronic states, 4 runs (152 to 177 atoms): 94 to 267 s each on 16 vCPUs (AMD EPYC, Intel Xeon).", "a search for a fragment's poses with the learned potential PET-MAD (121 atoms): 1,454 s on 16 vCPUs (AMD EPYC).", "a search for a step's saddles with the learned potential PET-MAD, 2 runs (121 to 177 atoms): 2,450 to 4,970 s each on 16 vCPUs (AMD EPYC).", "a search for a fragment's poses among spectators with the learned potential PET-MAD (177 atoms): 1,751 s on 16 vCPUs (AMD EPYC).", "rev-vdW-DF2 search for a saddle and its ends in our DFT code, with the learned potential PET-MAD choosing the steps (177 atoms): 3,737 s on 16 vCPUs (AMD EPYC).", "r²SCAN+rVV10 single point on a slab in our DFT code, with a search for lower electronic states, 2 runs (152 to 177 atoms): 127 to 438 s each on 16 vCPUs (AMD EPYC, Intel Xeon).", "optB88-vdW single point on a slab in our DFT code, with a search for lower electronic states, 2 runs (152 to 177 atoms): 63 to 160 s each on 16 vCPUs (AMD EPYC).", "RPBE single point on a slab in our DFT code, with a search for lower electronic states, 2 runs (152 to 177 atoms): 47 to 394 s each on 16 vCPUs (Intel Xeon).", "rev-vdW-DF2 force constants of an adsorbate by finite differences in our DFT code, 5 runs (177 atoms): 1,239 to 3,182 s each on 16 vCPUs (AMD EPYC, Intel Xeon)."]}